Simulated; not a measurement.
{"formula": "K2Na4Be2O5", "space_group": "P4_2/mnm", "property": "phonon spectrum", "method": {"name": "harmonic phonons by finite displacements in r²SCAN", "program": "The DFT code for the forces and phonopy 4.13 for the interpolation, with our own scripts for the force constants and sums", "known_error": "In our tests of r²SCAN on insulators without moments, the highest optical frequency at Γ, without any longitudinal shift, was typically 1.3% from the measured one (91 crystals) and the entropy at 298 K 1.2% (62), with nine in ten within about 6 and 4%, but one soft polar mode was 30% too low."}, "notes": ["The force constants are from frozen waves at 6 distinct wavevectors, on a superlattice that is at least 11 Å across.", "The LO–TO splitting is from Born charges and ε∞ found by perturbation theory with r²SCAN.", "The optical frequencies at Γ are without the shift of the longitudinal modes.", "The sums over the modes are given whether or not the crystal survives to each temperature, and leave out anharmonicity and thermal expansion.", "An instability between the calculated wavevectors could be missed, as could a weak one to a uniform strain.", "The Debye temperature is that of a Debye spectrum with the same mean frequency, and can lie far from the usual one, which rests on the sound waves.", "The dispersion's lines are in the reciprocal axes of the conventional cell, and run from Γ up to the wave that doubles the primitive cell. A point with * is interpolated, which is least sure for the lowest branches, and can make a real mode imaginary. At ζ = 0 the longitudinal modes have their shift for that direction.", "The remaining notes are on the crystal's structure and ground state.", "The gap in r²SCAN is typically 20 to 30% too narrow, by our tests."], "values": {"has_imaginary_modes": false, "highest_frequency_cm-1": 1012, "optical_frequencies_at_gamma_cm-1": [71, 71, 100, 100, 106, 112, 115, 115, 133, 134, 142, 142, 147, 147, 152, 152, 173, 173, 178, 184, 198, 203, 209, 209, 211, 212, 212, 229, 229, 232, 232, 233, 233, 244, 244, 244, 253, 253, 256, 258, 258, 269, 269, 272, 278, 288, 288, 290, 294, 319, 336, 360, 372, 396, 396, 446, 446, 506, 516, 566, 579, 624, 624, 632, 632, 706, 706, 903, 916, 926, 933, 933, 937, 937, 1007], "highest_longitudinal_frequency_at_gamma_cm-1": 1012, "frequencies_at_zone_boundary_cm-1": {"Z": [23, 23, 70, 70, 92, 92, 98, 98, 120, 120, 122, 122, 137, 137, 147, 147, 151, 151, 164, 164, 176, 176, 177, 177, 209, 209, 210, 210, 213, 213, 228, 228, 229, 229, 235, 235, 243, 243, 255, 255, 258, 258, 258, 258, 275, 275, 282, 282, 283, 283, 284, 284, 356, 356, 370, 370, 396, 396, 446, 446, 512, 512, 573, 573, 624, 624, 632, 632, 706, 706, 910, 910, 933, 933, 937, 937, 1010, 1010], "X": [73, 73, 90, 90, 109, 109, 119, 119, 125, 125, 133, 133, 143, 143, 148, 148, 150, 150, 165, 165, 177, 177, 192, 192, 196, 196, 199, 199, 206, 206, 226, 226, 231, 231, 231, 231, 242, 242, 248, 248, 251, 251, 260, 260, 261, 261, 287, 287, 291, 291, 293, 293, 334, 334, 362, 362, 404, 404, 464, 464, 510, 510, 558, 558, 627, 627, 636, 636, 712, 712, 912, 912, 930, 930, 957, 957, 966, 966], "R": [80, 80, 89, 89, 110, 110, 120, 120, 123, 123, 131, 131, 136, 136, 150, 150, 152, 152, 176, 176, 180, 180, 187, 187, 193, 193, 200, 200, 202, 202, 226, 226, 228, 228, 230, 230, 241, 241, 249, 249, 255, 255, 258, 258, 263, 263, 281, 281, 295, 295, 300, 300, 337, 337, 348, 348, 409, 409, 464, 464, 511, 511, 558, 558, 627, 627, 636, 636, 710, 710, 911, 911, 933, 933, 959, 959, 966, 966], "M": [88, 88, 89, 89, 90, 90, 115, 115, 119, 119, 138, 138, 150, 150, 157, 157, 158, 158, 166, 166, 196, 196, 198, 198, 198, 198, 208, 208, 208, 208, 217, 217, 228, 228, 228, 228, 235, 235, 245, 245, 247, 247, 247, 247, 249, 249, 284, 284, 296, 296, 299, 299, 342, 342, 370, 370, 395, 395, 450, 450, 511, 511, 562, 562, 618, 618, 643, 643, 707, 707, 923, 923, 943, 943, 944, 944, 949, 949], "A": [89, 89, 94, 94, 94, 94, 108, 108, 120, 120, 142, 142, 149, 149, 151, 151, 163, 163, 167, 167, 190, 190, 198, 198, 200, 200, 210, 210, 211, 211, 212, 212, 221, 221, 228, 228, 235, 235, 245, 245, 247, 247, 249, 249, 260, 260, 283, 283, 292, 292, 303, 303, 336, 336, 369, 369, 395, 395, 450, 450, 514, 514, 562, 562, 618, 618, 643, 643, 706, 706, 916, 916, 943, 943, 950, 950, 950, 950]}, "dispersion_cm-1": {"(ζ, 0, 0)": {"ζ = 0": [0, 0, 0, 71, 71, 100, 100, 106, 112, 115, 115, 133, 134, 142, 142, 147, 147, 152, 154, 173, 173, 178, 184, 198, 203, 209, 210, 211, 212, 212, 229, 229, 232, 233, 233, 233, 244, 244, 253, 253, 256, 257, 258, 269, 269, 272, 278, 288, 288, 290, 294, 319, 336, 344, 360, 372, 396, 396, 447, 452, 506, 516, 566, 579, 624, 632, 632, 635, 706, 714, 903, 916, 926, 933, 937, 937, 976, 1007], "ζ = 1/4*": [34, 61, 79, 83, 83, 97, 107, 116, 118, 120, 131, 131, 137, 139, 141, 143, 151, 165, 165, 166, 172, 176, 178, 185, 192, 198, 213, 213, 218, 221, 226, 230, 233, 234, 235, 238, 240, 241, 243, 244, 250, 254, 261, 261, 264, 272, 277, 284, 289, 294, 299, 310, 322, 350, 359, 364, 400, 400, 457, 457, 508, 514, 563, 567, 626, 629, 634, 637, 708, 714, 906, 916, 927, 935, 942, 946, 971, 992], "ζ = 1/2": [73, 73, 90, 90, 109, 109, 119, 119, 125, 125, 133, 133, 143, 143, 148, 148, 150, 150, 165, 165, 177, 177, 192, 192, 196, 196, 199, 199, 206, 206, 226, 226, 231, 231, 231, 231, 242, 242, 248, 248, 251, 251, 260, 260, 261, 261, 287, 287, 291, 291, 293, 293, 334, 334, 362, 362, 404, 404, 464, 464, 510, 510, 558, 558, 627, 627, 636, 636, 712, 712, 912, 912, 930, 930, 957, 957, 966, 966]}, "(ζ, ζ, 0)": {"ζ = 0": [0, 0, 0, 71, 71, 100, 100, 106, 112, 115, 115, 133, 134, 142, 142, 147, 147, 152, 154, 173, 173, 178, 184, 198, 203, 209, 210, 211, 212, 212, 229, 229, 232, 233, 233, 233, 244, 244, 253, 253, 256, 257, 258, 269, 269, 272, 278, 288, 288, 290, 294, 319, 336, 344, 360, 372, 396, 396, 447, 452, 506, 516, 566, 579, 624, 632, 632, 635, 706, 714, 903, 916, 926, 933, 937, 937, 976, 1007], "ζ = 1/4*": [56, 57, 83, 85, 95, 101, 119, 127, 127, 129, 129, 133, 142, 142, 145, 147, 155, 155, 163, 166, 166, 169, 186, 190, 193, 198, 208, 212, 220, 226, 226, 227, 231, 232, 236, 236, 238, 241, 242, 247, 248, 249, 251, 256, 256, 263, 282, 283, 287, 295, 299, 303, 327, 348, 360, 374, 395, 404, 448, 464, 509, 513, 559, 566, 621, 625, 639, 641, 707, 712, 909, 918, 929, 938, 941, 943, 969, 981], "ζ = 1/2": [88, 88, 89, 89, 90, 90, 115, 115, 119, 119, 138, 138, 150, 150, 157, 157, 158, 158, 166, 166, 196, 196, 198, 198, 198, 198, 208, 208, 208, 208, 217, 217, 228, 228, 228, 228, 235, 235, 245, 245, 247, 247, 247, 247, 249, 249, 284, 284, 296, 296, 299, 299, 342, 342, 370, 370, 395, 395, 450, 450, 511, 511, 562, 562, 618, 618, 643, 643, 707, 707, 923, 923, 943, 943, 944, 944, 949, 949]}, "(0, 0, ζ)": {"ζ = 0": [0, 0, 0, 71, 71, 100, 100, 106, 112, 115, 115, 133, 142, 142, 147, 147, 152, 152, 164, 173, 173, 178, 184, 198, 203, 209, 209, 211, 212, 212, 229, 229, 232, 232, 233, 233, 244, 244, 244, 253, 253, 258, 258, 269, 269, 272, 278, 284, 288, 288, 290, 294, 319, 336, 372, 396, 396, 402, 447, 447, 506, 518, 566, 579, 624, 624, 632, 632, 706, 706, 903, 916, 933, 933, 937, 937, 1007, 1012], "ζ = 1/4*": [15, 15, 52, 73, 73, 96, 96, 106, 114, 119, 119, 129, 140, 140, 147, 147, 151, 151, 162, 174, 174, 178, 182, 185, 202, 209, 209, 213, 213, 213, 228, 229, 231, 231, 234, 234, 243, 243, 248, 255, 255, 258, 258, 271, 271, 272, 276, 283, 285, 285, 285, 291, 338, 343, 368, 393, 396, 396, 446, 446, 508, 516, 569, 577, 624, 624, 632, 632, 706, 706, 905, 914, 933, 933, 937, 937, 1008, 1012], "ζ = 1/2": [23, 23, 70, 70, 92, 92, 98, 98, 120, 120, 122, 122, 137, 137, 147, 147, 151, 151, 164, 164, 176, 176, 177, 177, 209, 209, 210, 210, 213, 213, 228, 228, 229, 229, 235, 235, 243, 243, 255, 255, 258, 258, 258, 258, 275, 275, 282, 282, 283, 283, 284, 284, 356, 356, 370, 370, 396, 396, 446, 446, 512, 512, 573, 573, 624, 624, 632, 632, 706, 706, 910, 910, 933, 933, 937, 937, 1010, 1010]}}, "density_of_states": {"bin_width_cm-1": 100, "percent_of_modes": [7, 26, 32, 7, 4, 5, 5, 3, 0, 10, 0]}, "mean_frequency_cm-1": 344, "mean_frequency_by_element_cm-1": {"K": 142, "Na": 214, "Be": 712, "O": 380}, "debye_temperature_of_the_mean_frequency_K": 659, "widest_gap_cm-1": 189, "branch_groups": [{"branches": 58, "range_cm-1": [0, 411], "kinetic_energy_percent": {"Na": 41, "O": 35, "K": 21}}, {"branches": 2, "range_cm-1": [446, 465], "kinetic_energy_percent": {"O": 86, "Be": 12}}, {"branches": 2, "range_cm-1": [506, 518], "kinetic_energy_percent": {"O": 94}}, {"branches": 2, "range_cm-1": [558, 579], "kinetic_energy_percent": {"O": 83, "Be": 16}}, {"branches": 4, "range_cm-1": [618, 643], "kinetic_energy_percent": {"Be": 83, "O": 16}}, {"branches": 2, "range_cm-1": [706, 714], "kinetic_energy_percent": {"O": 88, "Be": 12}}, {"branches": 8, "range_cm-1": [903, 1012], "kinetic_energy_percent": {"Be": 72, "O": 27}}], "zero_point_energy_meV_per_atom": 63.9, "vibrational_free_energy_meV_per_atom": {"50 K": 64, "100 K": 62, "200 K": 51, "298 K": 33, "600 K": -61, "1000 K": -241}, "vibrational_entropy_J_per_K_mol_atoms": {"50 K": 1.3, "100 K": 5.5, "200 K": 14.6, "298 K": 21.8, "600 K": 36.8, "1000 K": 48.9}, "isochoric_heat_capacity_J_per_K_mol_atoms": {"50 K": 3.2, "100 K": 9.5, "200 K": 16.4, "298 K": 19.5, "600 K": 23.1, "1000 K": 24.2}, "isochoric_specific_heat_at_298_K_J_per_g_K": 0.945, "mean_on_site_force_constant_N_per_m": {"K": 55, "Na": 69, "Be": 305, "O": 184}, "rms_displacement_along_one_axis_at_298_K_Å": {"K": 0.124, "Na": 0.11, "Be": 0.089, "O": 0.103}, "rms_displacement_along_one_axis_at_0_K_Å": {"K": 0.06, "Na": 0.063, "Be": 0.06, "O": 0.063}, "rms_displacement_by_axis_at_298_K_Å": {"K": {"c": 0.15, "perpendicular to c": 0.109}, "Na": {"c": 0.106, "perpendicular to c": 0.112}, "Be": {"c": 0.092, "perpendicular to c": 0.088}, "O": {"c": 0.095, "perpendicular to c": 0.107}}}, "structure": {"cell": {"a": 5.923, "c": 9.948}, "sites": [["K", "4f", 0.32, 0.32, 0], ["Na", "4d", 0, 0.5, 0.25], ["Na", "4e", 0, 0, 0.2256], ["Be", "4g", 0.1873, 0.8127, 0], ["O", "2a", 0, 0, 0], ["O", "8j", 0.2257, 0.2257, 0.3619]], "relaxed_in": "r²SCAN", "starting_structure": "a calculated one from the Materials Project"}, "ground_state": {"method": "r²SCAN", "program": "dft", "energy_above_hull_meV_per_atom": 0, "magnetic_order": "none"}, "notes_on_the_results": {"notes": ["The zone's boundary is listed only where a wave doubles the cell. The softest mode there has 38% of its kinetic energy on Na, 31% on O and 27% on K, and moves the atoms mostly perpendicular to c."]}, "run_times": {"this_property": ["r²SCAN single point (26 atoms, 64 k-points): 18 s on 4 vCPUs (AMD EPYC).", "r²SCAN single point, 56 runs: from 12 s (26 atoms, 64 k-points) to 34 s (52 atoms, 32 k-points) on 16 vCPUs (AMD EPYC), summing to 22 min.", "r²SCAN DFPT permittivity and Born charges with their ground state (26 atoms, 36 k-points, further k-points of its own for the field's response): 15 s on 16 vCPUs (AMD EPYC).", "phonopy, phonon spectrum and thermal properties from given force constants (26 atoms): 3 s on 4 vCPUs (AMD EPYC).", "phonopy, phonon density of states from given force constants (26 atoms): 2 s on 4 vCPUs (AMD EPYC).", "phonopy, phonon dispersion from given force constants (26 atoms): 2 s on 4 vCPUs (AMD EPYC).", "Together these used 6.1 vCPU-hours."]}}